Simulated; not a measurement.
{"formula": "SmScO3", "space_group": "Pnma", "property": "an insulator's quasiparticle gap, as photoemission measures it", "method": {"name": "G₀W₀, starting from the crystal as relaxed in r²SCAN", "program": "dft", "settings": {"start": "HSE06"}, "as_run": ["G₀W₀ from HSE06, by the DFT code, on the structure that r²SCAN relaxed in the DFT code, with the screening's full dependence on frequency and without spin–orbit coupling or phonons."], "by_quantity": ["band gap, least direct gap: G₀W₀ from HSE06"], "in_general": "One step of many-body perturbation theory corrects a starting functional's band edges for screened exchange and correlation. Excitons, phonons and spin–orbit coupling, which usually lower absorption edges, are left out. Started from r²SCAN it averaged 0.1 eV above 24 simple solids' measured gaps, and started from HSE06 0.3, scattering by 0.2. From r²SCAN, shallow filled d levels left gaps too narrow, by 1.4 eV in CuCl and 0.5 in ZnO, probably partly because our basis is incomplete. The DFT code calculates the quasiparticle levels. Our own scripts extrapolate them in plane waves and k-points, interpolate the corrections onto the crystal's denser bands, and for heavy atoms may estimate spin–orbit coupling from its effect in r²SCAN.", "caveats": ["Our PAW files hold the 4f electrons of Sm in the core, as those of a trivalent ion, so its 4f moments and levels are left out unless a method treats that shell by name."]}, "notes": ["G₀W₀ from HSE06, by the DFT code, on the structure that r²SCAN relaxed in the DFT code, with the screening's full dependence on frequency and without spin–orbit coupling or phonons.", "The 4f electrons of Sm are held in the core, so this is the gap between the other bands, and any 4f level inside it is missed. There is no harder PAW file with that core, so every run has the usual one for Sm."], "caution": "Some of these results are doubtful; see the notes after them.", "values": {"band_gap_by_G₀W₀_from_HSE06_in_eV": 7.45, "least_direct_gap_by_G₀W₀_from_HSE06_in_eV": 7.49, "excess_of_the_least_direct_gap_over_the_band_gap_by_G₀W₀_from_HSE06_in_eV": 0.05}, "structure": {"cell": {"a": 5.774, "b": 7.966, "c": 5.513}, "sites": [["Sm", "4c", 0.0603, 0.25, 0.4825], ["Sc", "4a", 0, 0, 0], ["O", "4c", 0.4542, 0.25, 0.6167], ["O", "8d", 0.1971, 0.5612, 0.6952]], "relaxed_in": "r²SCAN", "starting_structure": "a measured one from the Crystallography Open Database"}, "notes_on_the_results": {"notes": ["Band gap by G₀W₀: 7.45 eV, indirect, from Γ to a point near k = (0, 0, 0.23). At their nearest, the two edges' k-points lie 0.26 Å⁻¹ apart. The least direct gap is 7.49 eV, at Γ. Other k-points, in another valley or along a flat band, lie so near an edge in energy that whether the gap is direct is too close to tell. Taken at face value, the conduction band is 0.05 eV higher at Γ than at a point near k = (0, 0, 0.23). In r²SCAN the conduction-band bottom is at Γ, where G₀W₀'s band is too near its own bottom to tell which is lower. Here k is in the reciprocal axes of the conventional cell.", "In HSE06, G₀W₀'s two edge states lie 6.25 eV apart. With bare exact exchange in place of HSE06's exchange and correlation they would lie 16.2 eV apart, so screening takes back 8.8 eV. The quasiparticles' weights Z are 0.79 at the top and 0.83 at the bottom.", "Convergence: 32 k-points, with the screening and the empty bands cut off at 100 eV, give an unconverged 7.13 eV. Extrapolating the mesh, from 8 and 32 points, changes that by 0.00 eV. Extrapolating the basis, by runs with harder PAW files and cutoffs of up to 260 eV on a coarser mesh, from r²SCAN, and by a remainder that is fitted to higher cutoffs in small cells, changes it by +0.32 eV. An edge lies between the mesh's points, where the correction is interpolated. The numerical error is about ±0.08 eV, mostly from the basis."], "on_the_method": {"caveats": ["An edge lies between the mesh's points, where the correction is interpolated. The numerical error is about ±0.08 eV, mostly from the basis."], "uncertainty_of_the_calculation": {"band gap": "0.08 eV"}}}, "run_times": {"this_calculation": ["G₀W₀@HSE06 quasiparticle energies with their ground state (20 atoms, 8 k-points, 656 bands, 100 eV screening cutoff): 99 s on 4 vCPUs (AMD EPYC).", "G₀W₀@HSE06 quasiparticle energies with their ground state (20 atoms, 32 k-points, 656 bands, 100 eV screening cutoff): 3.0 min on 16 vCPUs (Intel Xeon).", "G₀W₀@r²SCAN quasiparticle energies with their ground state, 3 runs (20 atoms, 2 k-points): from 11 s (656 bands, 100 eV screening cutoff) to 37 s (1,300 bands, 165 eV screening cutoff) on 4 vCPUs (AMD EPYC), summing to 66 s.", "G₀W₀@r²SCAN quasiparticle energies with their ground state (20 atoms, 2 k-points, 2,494 bands, 260 eV screening cutoff): 65 s on 16 vCPUs (Intel Xeon).", "r²SCAN single point with band energies (20 atoms, 36 k-points, bands at 5 k-points): 10 s on 4 vCPUs (AMD EPYC).", "Together these used 77 vCPU-minutes."]}}